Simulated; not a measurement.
{"formula": "CaLaY2Bi4", "space_group": "P2/m", "property": "Bader charges", "method": {"name": "r²SCAN+rVV10, with Bader's analysis of the density", "program": "our DFT code", "known_error": "In our tests on over 100 crystals, our DFT code's and VASP's mean charges of an element differed by 0.01 e in the median, and by about 0.3 e at most, in perchlorates, where our DFT code's match a calculation with all the electrons."}, "notes": ["A Bader charge is not an oxidation state: in a salt it's usually smaller, and in an alloy it also counts how the atoms share the space.", "Our own script averages the atoms' charges, and gives any maximum of the density on a bond between two like atoms of a non-metal or metalloid to those atoms.", "Electrons between the atoms, as in an electride, count as an atom's unless the density has a maximum there.", "The values leave out spin–orbit coupling."], "values": {"mean_charges_e": {"Ca": 1.4, "La": 1.55, "Y": 1.69, "Bi": -1.58}, "mean_basin_volumes_Å3": {"Ca": 15.5, "La": 24.6, "Y": 17.8, "Bi": 47.3}}, "structure": {"cell": {"a": 7.808, "b": 4.53, "c": 7.934, "beta": 109.26}, "sites": [["Ca", "1a", 0, 0, 0], ["La", "1e", 0.5, 0.5, 0], ["Y", "1f", 0, 0.5, 0.5], ["Y", "1g", 0.5, 0, 0.5], ["Bi", "2m", 0.2436, 0, 0.7377], ["Bi", "2n", 0.2518, 0.5, 0.2612]], "relaxed_in": "r²SCAN+rVV10", "starting_structure": "a calculated one from the Alexandria database"}, "ground_state": {"method": "r²SCAN+rVV10", "program": "our DFT code", "energy_above_hull_meV_per_atom": 41, "magnetic_order": "none"}, "run_times": {"this_property": ["Our DFT code, r²SCAN+rVV10 single point with Bader charges (8 atoms, 336 k-points): 19 s on 16 vCPUs (AMD EPYC)."]}}